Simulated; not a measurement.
{"formula": "LaZrSn", "space_group": "I4/mmm", "property": "magnetic moments under pressure", "method": {"name": "r²SCAN, from cells of slightly less and more volume with the shape and atoms relaxed, at 0 K", "program": "dft", "known_error": "In our tests of r²SCAN on three strongly magnetic metals, the net moment's fall with pressure was within 12% of the measured one in two of them, but three times too small in YFe₂, and in 29 crystals whose d ln m/d ln V was 1 or more, another meta-GGA found no magnetic order in half, and typically differed by a factor of two in the rest."}, "notes": ["The values leave out spin–orbit coupling.", "The remaining notes are on the crystal's structure and ground state.", "r²SCAN can give a metal moments that are too large, or that the real one lacks, and can choose the wrong order."], "structure": {"cell": {"a": 4.497, "c": 17.444}, "sites": [["La", "4e", 0, 0, 0.1766], ["Zr", "4c", 0, 0.5, 0], ["Sn", "4e", 0, 0, 0.3784]], "relaxed_in": "r²SCAN", "starting_structure": "a calculated one from the Alexandria database"}, "values": {"log_moment_slope_with_log_volume": 0.75, "hydrostatic_bulk_modulus_GPa": 65.7}, "ground_state": {"method": "r²SCAN", "program": "dft", "energy_above_hull_meV_per_atom": 12, "magnetic_order": "ferromagnetic"}, "notes_on_the_results": {"notes": ["With 2% less and more volume (steps of 0.02 in ln V), and the shape and atoms relaxed, in the same magnetic order, the pressure changes by +1.36 and −1.27 GPa, which is a bulk modulus of 65.7 GPa. Each 1% of volume changes a by 0.36% and c by 0.28%.", "The integral of the spin density's size, which is 0.66 μB per atom, changes by −1.61% when squeezed and by +1.37% when stretched, so d ln m/d ln V is 0.75. The net moment changes by −0.021 and +0.016 μB per formula unit."]}, "run_times": {"this_property": ["r²SCAN relaxation in a fixed cell, 5 runs (6 atoms, 512 k-points, spin-polarised): from 12 s (2 steps) to 21 s (4 steps) on 16 vCPUs (AMD EPYC), summing to 84 s."]}}